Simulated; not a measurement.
{"formula": "WO3", "space_group": "Pm-3m", "property": "core-level shift in X-ray photoemission", "of": {"line": "W 4f", "reference": "tungsten, in space group 229"}, "method": {"name": "r²SCAN without spin–orbit coupling, with a core electron taken out of one atom in a supercell of 64 atoms, and the valence electrons relaxed (ΔSCF). Our own script subtracts the reference crystal's result", "program": "VASP 6.6.1, with our DFT code and pydefect 0.10.1 for a charged supercell's images", "known_error": "In our tests on 16 lines of oxides with a gap, 11 shifts were 0.4 to 1.5 eV above the measured ones, by 1.1 on average, and the others, which were Ti's and those of the narrow-gap Bi₂O₂Se, were up to 0.8 below them."}, "notes": ["The hole leaves the supercell charged. The screening part includes a correction of +0.28 eV for its periodic images, with the electrons' permittivity of 7.8 that our DFT code gives in r²SCAN.", "Counted from the valence band's top, as the known error's measurements of such crystals are too, a shift tells as much of that top as of the atom's charge. Counted from the Fermi level, as most spectra are, the line would lie higher by up to that top's real distance from the conduction band. The top is r²SCAN's, whose error differs between kinds of state, so a small shift between two crystals with unlike tops may be the functional's.", "A positive shift is a higher binding energy than the reference's. The initial-state part is from the level's depth in the ground state, and the screening part is positive where the hole is screened less well than in the reference. Satellites, vibrations and surfaces are left out.", "The level's depth is from the crystal's own cell, and the screening part from two runs of the supercell with the same settings, with the hole and without. There the hole's atom is a species of its own, and the others may have softer PAW files.", "The reference was calculated at its measured structure.", "The remaining notes are on the crystal's structure and ground state.", "With spin–orbit coupling a gap in r²SCAN is usually too narrow, so it needn't be nearer the real one than the gap without."], "caution": "The crystal's structure or ground state is in some doubt; see the notes after the results.", "values": {"binding_energy_from_the_valence_band_top_eV": 33.27, "binding_energy_shift_eV": 1.87, "initial_state_part_eV": 0.79, "screening_part_eV": 1.09, "counted_from": "the valence band's top", "reference_counted_from": "the Fermi level"}, "structure": {"cell": {"a": 3.796}, "sites": [["W", "1a", 0, 0, 0], ["O", "3d", 0.5, 0, 0]], "relaxed_in": "r²SCAN", "starting_structure": "a calculated one from the Materials Project"}, "ground_state": {"method": "r²SCAN", "program": "our DFT code", "energy_above_hull_meV_per_atom": 45, "magnetic_order": "none"}, "notes_on_the_results": {"notes": ["The remaining notes are on the crystal's structure and ground state.", "The crystal lies 45 meV per atom above another structure of this formula, a measured one (COD 2106293) in space group P-1.", "At its size, the gap in r²SCAN is typically 20 to 40% too narrow, by our tests, and can be under half the real one."]}, "run_times": {"this_property": ["Our DFT code, r²SCAN DFPT permittivity and Born charges with their ground state (4 atoms, 9×9×9 k-mesh, further k-points of its own for the field's response): 17 s on 4 vCPUs (AMD EPYC).", "pydefect, image-charge correction: 2 s on 4 vCPUs (AMD EPYC).", "Its runs, timed or not, include those on its reference."]}}